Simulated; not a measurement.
{"series": "Ions by the loss of O from MO2Br, in the gas", "what_changes": "the central atom, M", "about": "These values are gathered from the members' own records, and the series may have further members that aren't given here. A pair of members is compared in the methods that have both. The methods disagree on it if two put it in opposite orders, each by more than any stated margin, and it's otherwise too close to tell if one is within that margin. Signs are counted likewise. A percentage is null where the mean size is within the margin. Agreement between methods doesn't show that they're right.", "quantities": [{"quantity": "the threshold at 0 K of dissociative attachment, with the electron on what is lost, in eV", "methods_and_checks": ["A threshold is the least energy that an electron has to bring for the parts at rest, with no barrier or resonance calculated, and a negative one means that the step gives out energy. Single points in PySCF, in a triple-zeta basis with diffuse functions (quadruple zeta for CCSD(T)), on ωB97X-D3(BJ) structures, with a shared spin–orbit shift and, unless the value is vertical, zero-point energy. A member may never have been made. Each ion has the lowest form that any start reached. Other isomers weren't searched for, and may lie lower. Thresholds of attachment aren't checked against measurements."], "members": [{"member": "e⁻ + VO2Br → VOBr + O⁻", "note": "ωB97M-V is 0.96 eV from CCSD(T) for this value, so the main value is unsure. CCSD(T) is unsure, since its triples move it by 1.29 eV for this value.", "ωB97M-V": 3.44, "PBE0-D3(BJ)": 3.65, "r²SCAN-D4": 4.5, "B2GP-PLYP-D3(BJ)": 4.77, "CCSD(T)": 4.39}, {"member": "e⁻ + NbO2Br → NbOBr + O⁻", "note": "ωB97M-V is 0.37 eV from CCSD(T) for this value, so the main value is unsure.", "ωB97M-V": 5.1, "PBE0-D3(BJ)": 5.14, "r²SCAN-D4": 5.34, "B2GP-PLYP-D3(BJ)": 5.54, "CCSD(T)": 5.48}, {"member": "e⁻ + TaO2Br → TaOBr + O⁻", "note": "The methods disagree on the spin of TaOBr: the singlet is lower in ωB97M-V, by up to 0.04 eV. The relaxed TaOBr is taken as the triplet in every method.", "ωB97M-V": 5.44, "PBE0-D3(BJ)": 5.42, "r²SCAN-D4": 5.56, "B2GP-PLYP-D3(BJ)": 5.74, "CCSD(T)": 5.65}, {"member": "e⁻ + CrO2Br → CrOBr + O⁻", "note": "ωB97M-V is 0.69 eV from CCSD(T) for this value, so the main value is unsure. CCSD(T) is unsure, since its triples move it by 1.11 eV for this value. Its own record has more doubts.", "ωB97M-V": 2.7, "PBE0-D3(BJ)": 2.85, "r²SCAN-D4": 3.65, "B2GP-PLYP-D3(BJ)": 4.37, "CCSD(T)": 3.39}, {"member": "e⁻ + MoO2Br → MoOBr + O⁻", "note": "ωB97M-V is 0.36 eV from CCSD(T) for this value, so the main value is unsure. CCSD(T) is unsure, since its triples move it by 0.62 eV for this value.", "ωB97M-V": 4.57, "PBE0-D3(BJ)": 4.65, "r²SCAN-D4": 4.98, "B2GP-PLYP-D3(BJ)": 5.13, "CCSD(T)": 4.94}, {"member": "e⁻ + WO2Br → WOBr + O⁻", "ωB97M-V": 5.51, "PBE0-D3(BJ)": 5.56, "r²SCAN-D4": 5.83, "B2GP-PLYP-D3(BJ)": 5.94, "CCSD(T)": 5.72}, {"member": "e⁻ + ReO2Br → ReOBr + O⁻", "ωB97M-V": 5.14, "PBE0-D3(BJ)": 5.27, "r²SCAN-D4": 5.54, "B2GP-PLYP-D3(BJ)": 5.68, "CCSD(T)": 5.47}, {"member": "e⁻ + RuO2Br → RuOBr + O⁻", "note": "The methods disagree on the spin of RuOBr: the doublet is lower in ωB97M-V, by up to 0.02 eV. The relaxed RuOBr is taken as the quartet in every method. ωB97M-V is 0.71 eV from CCSD(T) for this value, so the main value is unsure. Its own record has more doubts.", "ωB97M-V": 3.15, "PBE0-D3(BJ)": 3.36, "r²SCAN-D4": 3.86, "B2GP-PLYP-D3(BJ)": 4.08, "CCSD(T)": 3.86}, {"member": "e⁻ + IrO2Br → IrOBr + O⁻", "note": "ωB97M-V is 0.38 eV from CCSD(T) for this value, so the main value is unsure. In the reference determinant of CCSD(T), IrOBr is a mixture of spins (⟨S²⟩ is 0.41, against 0.00 for a pure singlet), which makes CCSD(T) less sure.", "ωB97M-V": 3.24, "PBE0-D3(BJ)": 3.53, "r²SCAN-D4": 3.85, "B2GP-PLYP-D3(BJ)": 3.84, "CCSD(T)": 3.62}, {"member": "e⁻ + PO2Br → POBr + O⁻", "ωB97M-V": 3.35, "PBE0-D3(BJ)": 3.48, "r²SCAN-D4": 3.55, "B2GP-PLYP-D3(BJ)": 3.46, "CCSD(T)": 3.48}, {"member": "e⁻ + AsO2Br → AsOBr + O⁻", "ωB97M-V": 1.25, "PBE0-D3(BJ)": 1.43, "r²SCAN-D4": 1.52, "B2GP-PLYP-D3(BJ)": 1.45, "CCSD(T)": 1.56}, {"member": "e⁻ + SbO2Br → SbOBr + O⁻", "ωB97M-V": 0.63, "PBE0-D3(BJ)": 0.77, "r²SCAN-D4": 0.9, "B2GP-PLYP-D3(BJ)": 0.82, "CCSD(T)": 0.95}, {"member": "e⁻ + SO2Br → SOBr + O⁻", "ωB97M-V": 2.22, "PBE0-D3(BJ)": 2.34, "r²SCAN-D4": 2.43, "B2GP-PLYP-D3(BJ)": 2.28, "CCSD(T)": 2.3}, {"member": "e⁻ + SeO2Br → SeOBr + O⁻", "ωB97M-V": 0.88, "PBE0-D3(BJ)": 1.07, "r²SCAN-D4": 1.2, "B2GP-PLYP-D3(BJ)": 1.07, "CCSD(T)": 1.11}, {"member": "e⁻ + TeO2Br → TeOBr + O⁻", "ωB97M-V": 0.81, "PBE0-D3(BJ)": 1.0, "r²SCAN-D4": 1.17, "B2GP-PLYP-D3(BJ)": 0.98, "CCSD(T)": 1.09}], "agreement": {"margin": 0.05, "all methods": {"on_each_member's_sign": {"agree": 15, "disagree": 0}, "on_each_pair's_order": {"agree": 96, "disagree": 6, "too_close_to_tell": 3}}, "PBE0-D3(BJ) against ωB97M-V": {"on_each_member's_sign": {"agree": 15, "disagree": 0}, "on_each_pair's_order": {"agree": 103, "disagree": 0, "too_close_to_tell": 2}, "mean_difference": 0.139, "mean_absolute_difference_as_percent_of_the_mean_size": 4.5, "mean_absolute_difference_in_changes_between_members_as_percent_of_their_mean_size": 4.4}, "r²SCAN-D4 against ωB97M-V": {"on_each_member's_sign": {"agree": 15, "disagree": 0}, "on_each_pair's_order": {"agree": 98, "disagree": 3, "too_close_to_tell": 4}, "mean_difference": 0.43, "mean_absolute_difference_as_percent_of_the_mean_size": 13.6, "mean_absolute_difference_in_changes_between_members_as_percent_of_their_mean_size": 14.7}, "B2GP-PLYP-D3(BJ) against ωB97M-V": {"on_each_member's_sign": {"agree": 15, "disagree": 0}, "on_each_pair's_order": {"agree": 98, "disagree": 6, "too_close_to_tell": 1}, "mean_difference": 0.515, "mean_absolute_difference_as_percent_of_the_mean_size": 16.3, "mean_absolute_difference_in_changes_between_members_as_percent_of_their_mean_size": 24.2}, "CCSD(T) against ωB97M-V": {"on_each_member's_sign": {"agree": 15, "disagree": 0}, "on_each_pair's_order": {"agree": 100, "disagree": 3, "too_close_to_tell": 2}, "mean_difference": 0.372, "mean_absolute_difference_as_percent_of_the_mean_size": 11.8, "mean_absolute_difference_in_changes_between_members_as_percent_of_their_mean_size": 12.4}}}, {"quantity": "the threshold at 0 K of dissociative ionisation, in eV", "methods_and_checks": ["A threshold is the least energy that an electron has to bring for the parts at rest, with no barrier or resonance calculated, and a negative one means that the step gives out energy. Single points in PySCF, in a triple-zeta basis with diffuse functions (quadruple zeta for CCSD(T)), on ωB97X-D3(BJ) structures, with a shared spin–orbit shift and, unless the value is vertical, zero-point energy. A member may never have been made. Each ion has the lowest form that any start reached. Other isomers weren't searched for, and may lie lower. The check that follows covers only the members that are marked as within it. On 16 measured thresholds of dissociative ionisation (of halomethanes, three hydrides and three carbonyls), ωB97M-V is off by a mean of 0.25 eV (2.1%), which passes the limit of 3% that was set beforehand, as do its trends."], "members": [{"member": "e⁻ + VO2Br → VOBr⁺ + O + 2 e⁻", "note": "ωB97M-V is 0.64 eV from CCSD(T) for this value, so the main value is unsure. CCSD(T) is unsure, since its triples move it by 1.03 eV for this value.", "ωB97M-V": 13.75, "PBE0-D3(BJ)": 13.74, "r²SCAN-D4": 14.3, "B2GP-PLYP-D3(BJ)": 14.55, "CCSD(T)": 14.39}, {"member": "e⁻ + NbO2Br → NbOBr⁺ + O + 2 e⁻", "ωB97M-V": 14.42, "PBE0-D3(BJ)": 14.34, "r²SCAN-D4": 14.62, "B2GP-PLYP-D3(BJ)": 14.6, "CCSD(T)": 14.63}, {"member": "e⁻ + TaO2Br → TaOBr⁺ + O + 2 e⁻", "ωB97M-V": 14.77, "PBE0-D3(BJ)": 14.63, "r²SCAN-D4": 14.87, "B2GP-PLYP-D3(BJ)": 14.83, "CCSD(T)": 14.82}, {"member": "e⁻ + CrO2Br → CrOBr⁺ + O + 2 e⁻", "note": "The methods disagree on the spin of CrOBr⁺: the singlet is lower in B2GP-PLYP-D3(BJ), by up to 0.43 eV. The relaxed CrOBr⁺ is taken as the triplet in every method. ωB97M-V is 0.46 eV from CCSD(T) for this value, so the main value is unsure. Its own record has more doubts.", "ωB97M-V": 13.36, "PBE0-D3(BJ)": 13.36, "r²SCAN-D4": 14.14, "B2GP-PLYP-D3(BJ)": 14.66, "CCSD(T)": 13.82}, {"member": "e⁻ + MoO2Br → MoOBr⁺ + O + 2 e⁻", "note": "CCSD(T) is unsure, since its triples move it by 0.64 eV for this value.", "ωB97M-V": 14.21, "PBE0-D3(BJ)": 14.23, "r²SCAN-D4": 14.7, "B2GP-PLYP-D3(BJ)": 14.58, "CCSD(T)": 14.56}, {"member": "e⁻ + WO2Br → WOBr⁺ + O + 2 e⁻", "ωB97M-V": 15.4, "PBE0-D3(BJ)": 15.32, "r²SCAN-D4": 15.66, "B2GP-PLYP-D3(BJ)": 15.57, "CCSD(T)": 15.51}, {"member": "e⁻ + ReO2Br → ReOBr⁺ + O + 2 e⁻", "note": "CCSD(T) is unsure, since its triples move it by 0.66 eV for this value.", "ωB97M-V": 15.55, "PBE0-D3(BJ)": 15.35, "r²SCAN-D4": 15.69, "B2GP-PLYP-D3(BJ)": 15.92, "CCSD(T)": 15.66}, {"member": "e⁻ + RuO2Br → RuOBr⁺ + O + 2 e⁻", "note": "The methods disagree on the spin of RuOBr⁺: the quintet is lower in r²SCAN-D4, by up to 0.07 eV. The relaxed RuOBr⁺ is taken as the singlet in every method. ωB97M-V is 0.49 eV from CCSD(T) for this value, so the main value is unsure. Its own record has more doubts.", "ωB97M-V": 13.61, "PBE0-D3(BJ)": 13.87, "r²SCAN-D4": 14.58, "B2GP-PLYP-D3(BJ)": 14.15, "CCSD(T)": 14.1}, {"member": "e⁻ + IrO2Br → IrOBr⁺ + O + 2 e⁻", "note": "CCSD(T) is unsure, since its triples move it by 0.69 eV for this value. In the reference determinant of CCSD(T), IrOBr⁺ is a mixture of spins (⟨S²⟩ is 0.95, against 0.75 for a pure doublet), which makes CCSD(T) and B2GP-PLYP-D3(BJ) less sure.", "ωB97M-V": 14.53, "PBE0-D3(BJ)": 14.58, "r²SCAN-D4": 14.97, "B2GP-PLYP-D3(BJ)": 15.14, "CCSD(T)": 14.87}, {"member": "e⁻ + PO2Br → POBr⁺ + O + 2 e⁻", "ωB97M-V": 15.51, "PBE0-D3(BJ)": 15.4, "r²SCAN-D4": 15.5, "B2GP-PLYP-D3(BJ)": 15.44, "CCSD(T)": 15.55}, {"member": "e⁻ + AsO2Br → AsOBr⁺ + O + 2 e⁻", "note": "ωB97M-V is 0.39 eV from CCSD(T) for this value, so the main value is unsure.", "ωB97M-V": 13.13, "PBE0-D3(BJ)": 13.12, "r²SCAN-D4": 13.32, "B2GP-PLYP-D3(BJ)": 13.45, "CCSD(T)": 13.52}, {"member": "e⁻ + SbO2Br → SbOBr⁺ + O + 2 e⁻", "note": "ωB97M-V is 0.45 eV from CCSD(T) for this value, so the main value is unsure.", "ωB97M-V": 11.81, "PBE0-D3(BJ)": 11.78, "r²SCAN-D4": 12.07, "B2GP-PLYP-D3(BJ)": 12.15, "CCSD(T)": 12.26}, {"member": "e⁻ + SO2Br → SOBr⁺ + O + 2 e⁻", "ωB97M-V": 13.06, "PBE0-D3(BJ)": 13.2, "r²SCAN-D4": 13.35, "B2GP-PLYP-D3(BJ)": 12.99, "CCSD(T)": 13.0}, {"member": "e⁻ + SeO2Br → SeOBr⁺ + O + 2 e⁻", "ωB97M-V": 11.76, "PBE0-D3(BJ)": 11.87, "r²SCAN-D4": 12.06, "B2GP-PLYP-D3(BJ)": 11.66, "CCSD(T)": 11.74}, {"member": "e⁻ + TeO2Br → TeOBr⁺ + O + 2 e⁻", "ωB97M-V": 11.36, "PBE0-D3(BJ)": 11.44, "r²SCAN-D4": 11.67, "B2GP-PLYP-D3(BJ)": 11.15, "CCSD(T)": 11.33}], "agreement": {"margin": 0.05, "all methods": {"on_each_member's_sign": {"agree": 15, "disagree": 0}, "on_each_pair's_order": {"agree": 90, "disagree": 10, "too_close_to_tell": 5}}, "PBE0-D3(BJ) against ωB97M-V": {"on_each_member's_sign": {"agree": 15, "disagree": 0}, "on_each_pair's_order": {"agree": 99, "disagree": 2, "too_close_to_tell": 4}, "mean_difference": 0.0, "mean_absolute_difference_as_percent_of_the_mean_size": 0.6, "mean_absolute_difference_in_changes_between_members_as_percent_of_their_mean_size": 8.5}, "r²SCAN-D4 against ωB97M-V": {"on_each_member's_sign": {"agree": 15, "disagree": 0}, "on_each_pair's_order": {"agree": 96, "disagree": 4, "too_close_to_tell": 5}, "mean_difference": 0.351, "mean_absolute_difference_as_percent_of_the_mean_size": 2.6, "mean_absolute_difference_in_changes_between_members_as_percent_of_their_mean_size": 18.0}, "B2GP-PLYP-D3(BJ) against ωB97M-V": {"on_each_member's_sign": {"agree": 15, "disagree": 0}, "on_each_pair's_order": {"agree": 94, "disagree": 6, "too_close_to_tell": 5}, "mean_difference": 0.307, "mean_absolute_difference_as_percent_of_the_mean_size": 2.7, "mean_absolute_difference_in_changes_between_members_as_percent_of_their_mean_size": 27.9}, "CCSD(T) against ωB97M-V": {"on_each_member's_sign": {"agree": 15, "disagree": 0}, "on_each_pair's_order": {"agree": 101, "disagree": 0, "too_close_to_tell": 4}, "mean_difference": 0.235, "mean_absolute_difference_as_percent_of_the_mean_size": 1.8, "mean_absolute_difference_in_changes_between_members_as_percent_of_their_mean_size": 16.5}}}, {"quantity": "the threshold at 0 K of dissociative attachment, with the electron on what remains, in eV", "methods_and_checks": ["A threshold is the least energy that an electron has to bring for the parts at rest, with no barrier or resonance calculated, and a negative one means that the step gives out energy. Single points in PySCF, in a triple-zeta basis with diffuse functions (quadruple zeta for CCSD(T)), on ωB97X-D3(BJ) structures, with a shared spin–orbit shift and, unless the value is vertical, zero-point energy. A member may never have been made. Each ion has the lowest form that any start reached. Other isomers weren't searched for, and may lie lower. Thresholds of attachment aren't checked against measurements."], "members": [{"member": "e⁻ + VO2Br → VOBr⁻ + O", "note": "ωB97M-V is 0.83 eV from CCSD(T) for this value, so the main value is unsure. CCSD(T) is unsure, since its triples move it by 1.53 eV for this value.", "ωB97M-V": 3.16, "PBE0-D3(BJ)": 3.15, "r²SCAN-D4": 3.98, "B2GP-PLYP-D3(BJ)": 4.46, "CCSD(T)": 3.99}, {"member": "e⁻ + NbO2Br → NbOBr⁻ + O", "note": "CCSD(T) is unsure, since its triples move it by 0.68 eV for this value.", "ωB97M-V": 4.89, "PBE0-D3(BJ)": 4.77, "r²SCAN-D4": 5.12, "B2GP-PLYP-D3(BJ)": 5.27, "CCSD(T)": 5.09}, {"member": "e⁻ + TaO2Br → TaOBr⁻ + O", "ωB97M-V": 4.95, "PBE0-D3(BJ)": 5.04, "r²SCAN-D4": 5.28, "B2GP-PLYP-D3(BJ)": 5.25, "CCSD(T)": 5.03}, {"member": "e⁻ + CrO2Br → CrOBr⁻ + O", "note": "ωB97M-V is 0.76 eV from CCSD(T) for this value, so the main value is unsure. CCSD(T) is unsure, since its triples move it by 1.48 eV for this value. Its own record has more doubts.", "ωB97M-V": 2.13, "PBE0-D3(BJ)": 2.21, "r²SCAN-D4": 3.21, "B2GP-PLYP-D3(BJ)": 3.46, "CCSD(T)": 2.89}, {"member": "e⁻ + MoO2Br → MoOBr⁻ + O", "note": "The methods disagree on the spin of MoOBr⁻: the quintet is lower in PBE0-D3(BJ) and r²SCAN-D4, by up to 0.18 eV. The relaxed MoOBr⁻ is taken as the triplet in every method. CCSD(T) is unsure, since its triples move it by 0.63 eV for this value.", "ωB97M-V": 4.48, "PBE0-D3(BJ)": 4.69, "r²SCAN-D4": 5.17, "B2GP-PLYP-D3(BJ)": 5.01, "CCSD(T)": 4.78}, {"member": "e⁻ + WO2Br → WOBr⁻ + O", "note": "The methods disagree on the spin of WOBr⁻: the singlet is lower in r²SCAN-D4, by up to 0.06 eV. The relaxed WOBr⁻ is taken as the triplet in every method.", "ωB97M-V": 4.99, "PBE0-D3(BJ)": 5.25, "r²SCAN-D4": 5.8, "B2GP-PLYP-D3(BJ)": 5.44, "CCSD(T)": 5.19}, {"member": "e⁻ + ReO2Br → ReOBr⁻ + O", "ωB97M-V": 4.45, "PBE0-D3(BJ)": 4.63, "r²SCAN-D4": 5.05, "B2GP-PLYP-D3(BJ)": 4.91, "CCSD(T)": 4.63}, {"member": "e⁻ + RuO2Br → RuOBr⁻ + O", "note": "ωB97M-V is 0.65 eV from CCSD(T) for this value, so the main value is unsure. CCSD(T) is unsure, since its triples move it by 1.27 eV for this value.", "ωB97M-V": 2.05, "PBE0-D3(BJ)": 2.24, "r²SCAN-D4": 2.96, "B2GP-PLYP-D3(BJ)": 3.04, "CCSD(T)": 2.7}, {"member": "e⁻ + IrO2Br → IrOBr⁻ + O", "note": "ωB97M-V is 0.40 eV from CCSD(T) for this value, so the main value is unsure. CCSD(T) is unsure, since its triples move it by 0.84 eV for this value. Its own record has more doubts.", "ωB97M-V": 1.98, "PBE0-D3(BJ)": 2.22, "r²SCAN-D4": 2.74, "B2GP-PLYP-D3(BJ)": 2.79, "CCSD(T)": 2.38}, {"member": "e⁻ + PO2Br → POBr⁻ + O", "ωB97M-V": 3.35, "PBE0-D3(BJ)": 3.23, "r²SCAN-D4": 3.4, "B2GP-PLYP-D3(BJ)": 3.32, "CCSD(T)": 3.38}, {"member": "e⁻ + AsO2Br → AsOBr⁻ + O", "ωB97M-V": 0.9, "PBE0-D3(BJ)": 0.92, "r²SCAN-D4": 1.12, "B2GP-PLYP-D3(BJ)": 1.05, "CCSD(T)": 1.18}, {"member": "e⁻ + SbO2Br → SbOBr⁻ + O", "ωB97M-V": 0.05, "PBE0-D3(BJ)": 0.09, "r²SCAN-D4": 0.34, "B2GP-PLYP-D3(BJ)": 0.27, "CCSD(T)": 0.39}, {"member": "e⁻ + SO2Br → SOBr⁻ + O", "note": "The singlet of SOBr⁻ lies too close to its triplet to be sure of its spin.", "ωB97M-V": 1.67, "PBE0-D3(BJ)": 1.78, "r²SCAN-D4": 1.96, "B2GP-PLYP-D3(BJ)": 1.58, "CCSD(T)": 1.63}, {"member": "e⁻ + SeO2Br → SeOBr⁻ + O", "note": "The singlet of SeOBr⁻ lies too close to its triplet to be sure of its spin.", "ωB97M-V": 0.08, "PBE0-D3(BJ)": 0.27, "r²SCAN-D4": 0.51, "B2GP-PLYP-D3(BJ)": 0.14, "CCSD(T)": 0.26}, {"member": "e⁻ + TeO2Br → TeOBr⁻ + O", "note": "The methods disagree on the spin of TeOBr⁻: the triplet is lower in r²SCAN-D4, by up to 0.09 eV. The relaxed TeOBr⁻ is taken as the singlet in every method.", "ωB97M-V": 0.0, "PBE0-D3(BJ)": 0.19, "r²SCAN-D4": 0.56, "B2GP-PLYP-D3(BJ)": 0.06, "CCSD(T)": 0.17}], "agreement": {"margin": 0.05, "all methods": {"on_each_member's_sign": {"agree": 13, "disagree": 0, "too_close_to_tell": 2}, "on_each_pair's_order": {"agree": 93, "disagree": 5, "too_close_to_tell": 7}}, "PBE0-D3(BJ) against ωB97M-V": {"on_each_member's_sign": {"agree": 13, "disagree": 0, "too_close_to_tell": 2}, "on_each_pair's_order": {"agree": 98, "disagree": 0, "too_close_to_tell": 7}, "mean_difference": 0.103, "mean_absolute_difference_as_percent_of_the_mean_size": 5.2, "mean_absolute_difference_in_changes_between_members_as_percent_of_their_mean_size": 6.4}, "r²SCAN-D4 against ωB97M-V": {"on_each_member's_sign": {"agree": 13, "disagree": 0, "too_close_to_tell": 2}, "on_each_pair's_order": {"agree": 98, "disagree": 1, "too_close_to_tell": 6}, "mean_difference": 0.538, "mean_absolute_difference_as_percent_of_the_mean_size": 20.6, "mean_absolute_difference_in_changes_between_members_as_percent_of_their_mean_size": 16.3}, "B2GP-PLYP-D3(BJ) against ωB97M-V": {"on_each_member's_sign": {"agree": 13, "disagree": 0, "too_close_to_tell": 2}, "on_each_pair's_order": {"agree": 98, "disagree": 2, "too_close_to_tell": 5}, "mean_difference": 0.461, "mean_absolute_difference_as_percent_of_the_mean_size": 18.3, "mean_absolute_difference_in_changes_between_members_as_percent_of_their_mean_size": 23.8}, "CCSD(T) against ωB97M-V": {"on_each_member's_sign": {"agree": 13, "disagree": 0, "too_close_to_tell": 2}, "on_each_pair's_order": {"agree": 99, "disagree": 2, "too_close_to_tell": 4}, "mean_difference": 0.304, "mean_absolute_difference_as_percent_of_the_mean_size": 11.9, "mean_absolute_difference_in_changes_between_members_as_percent_of_their_mean_size": 13.1}}}]}